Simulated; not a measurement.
{"formula": "AmI2·2H2O", "space_group": "C2/c", "property": "orbital make-up of the electronic states", "method": {"name": "r²SCAN, with Löwdin's projections of the states", "program": "our DFT code", "known_error": "In our tests on 61 crystals, our DFT code and VASP agreed within 0.05 eV on a centre and 1 point on a share nine times in ten, but another choice of orbitals often changes a share by 10 to 60% of itself, and typically moves a centre by 0.1 eV, or by 0.3 for an early metal's d and 0.7 for a metal's p."}, "notes": ["Our DFT code projects the states on free atoms' orbitals, made orthogonal by Löwdin's method, and our own script averages over energy, so counts and shares are approximate.", "A shell's centre is the mean energy of the middle 80% of its filled states, over all its element's atoms, and its marks are the means around their 10% and 90% points. Its count includes its share of the bonds, so a formally empty shell has one too.", "Energies are from the valence-band top, and states are counted down to −12 eV. A shell may have gaps between its marks, so its centre is a mean and needn't be a level. Weight in a distant band can pull a mark far out, and the centre too.", "In reality the 5f states of Am are much changed by spin–orbit coupling and by correlation, which are left out, so their figures are only a rough guide.", "The shares of the highest filled and the lowest empty state are means over any states that are degenerate with them. Those within 0.3 eV can differ, since a flatter band nearby can outweigh that state.", "The d shell of Am is wide enough to take in part of the neighbours' states, so its weight in the filled states can be too high.", "These states are calculated without spin–orbit coupling, which would split I 5p.", "The remaining notes are on the crystal's structure and ground state.", "Nearly all the compounds of Am from which the hull is built are copies of like elements' compounds, so a missing competing phase is likelier than usual.", "A partly filled 5f shell has several states in r²SCAN, and a calculation can end in one that is up to 0.1 eV per atom above the lowest, with another gap and another ranking of the magnetic orders. In our tests against measurement, r²SCAN bound trivalent americium too weakly, by about 0.8 eV for each Am atom, and tetravalent by 0.4. So it can make americium divalent where it really isn't.", "The ground state's moments on americium are the spins alone, without the orbital moments that spin–orbit coupling brings. In trivalent americium, the usual kind, the orbital moment cancels the spin, so americium may really have no moment.", "r²SCAN puts the filled 5f levels of americium too high and the empty ones too low, so the real gap may be much wider than r²SCAN's, as it was by 1.5 to 2 eV in our tests of three dioxides.", "With spin–orbit coupling a gap in r²SCAN is usually too narrow, so it needn't be nearer the real one than the gap without.", "r²SCAN can choose the wrong magnetic order, or give one to a crystal that really has none."], "caution": "Some of these results are doubtful; see the notes after them.", "structure": {"cell": {"a": 10.215, "b": 7.478, "c": 8.452, "beta": 98.85}, "sites": [["Am", "4e", 0, 0.0981, 0.25], ["O", "8f", 0.0155, 0.1957, 0.9444], ["H", "8f", 0.0641, 0.2647, 0.5939], ["H", "8f", 0.0877, 0.2793, 0.9341], ["I", "8f", 0.2009, 0.4578, 0.3159]], "relaxed_in": "r²SCAN", "starting_structure": "a guess, made by putting other elements into another crystal's structure, with its cell estimated from like compounds, by learned potentials and a fit to DFT's volumes"}, "values": {"filled_shells": {"Am 6d": {"electrons_per_atom": 0.9, "centre_eV": -4.83, "lower_mark_eV": -8.5, "upper_mark_eV": -2.6}, "Am 5f": {"electrons_per_atom": 7.0, "centre_eV": -0.14, "lower_mark_eV": -0.2, "upper_mark_eV": 0.0}, "O 2p": {"electrons_per_atom": 4.9, "centre_eV": -8.4, "lower_mark_eV": -11.5, "upper_mark_eV": -6.0}, "H 1s": {"electrons_per_atom": 0.4, "centre_eV": -10.76, "lower_mark_eV": -11.5, "upper_mark_eV": -6.6}, "I 5p": {"electrons_per_atom": 5.4, "centre_eV": -3.66, "lower_mark_eV": -4.6, "upper_mark_eV": -2.8}}, "shares_within_0.3_eV_of_the_valence_band_top_percent": {"Am 5f": 98, "I 5p": 1, "Am 6d": 1}, "shares_within_0.3_eV_of_the_conduction_band_bottom_percent": {"H 1s": 18, "Am 6d": 5, "I 5p": 3, "O 2p": 1, "the rest": 73}, "shares_of_the_highest_filled_state_percent": {"Am 5f": 97, "I 5p": 1, "O 2p": 1, "Am 6d": 1}, "shares_of_the_lowest_empty_state_percent": {"H 1s": 18, "Am 6d": 3, "the rest": 78}, "other_spins_edge_below_the_valence_band_top_eV": 2.51, "other_spins_edge_above_the_conduction_band_bottom_eV": 0.4, "top_and_bottom_have_opposite_spins": false}, "ground_state": {"method": "r²SCAN", "program": "our DFT code", "energy_above_hull_meV_per_atom": 17, "magnetic_order": "ferromagnetic", "kind_of_order_is_decided_in_this_method": false}, "notes_on_the_results": {"notes": ["What a shell has below the lowest energy that is counted, as in the 2s bands of N, O and F, is left out, so its count can be short. That limit may run through a band here, so the marks and centres of O 2p and H 1s may depend on it.", "The rest of the states lies in shells that aren't named, such as most elements' outer s, or in no orbital, as between the atoms. At the conduction-band bottom it is so large that the named shells are a poor description. Most metals' empty p shells aren't projected on, so their neighbours' counts and shares take in part of that weight.", "The remaining notes are on the crystal's structure and ground state.", "The magnetic order is undecided, since the lowest states are too close to rank with confidence.", "The gap depends on the order: in r²SCAN and on the same k-points, another state, with opposed spins and no net moment, has a gap that is 0.21 eV wider."]}, "run_times": {"this_property": ["Our DFT code, r²SCAN single point with density of states (18 atoms, 48 k-points, 567-point k-mesh for the density of states, spin-polarised): 81 s on 16 vCPUs (Intel Xeon)."]}}